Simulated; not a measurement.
{"formula": "Na2Tl2IrO6", "space_group": "C2/m", "property": "magnetic ground state among collinear orders", "method": {"name": "r²SCAN", "program": "The DFT code, and the DFT code for spin–orbit coupling, in r²SCAN's locally collinear form", "known_error": "On oxides and halides that come out as metals without a U in our tests, it told rightly whether a magnet has a net moment or is an antiferromagnet in 25 of 44, and gave moments to 32 of 38 that have no magnetic order. Its competing phases and elements may have used any of our builds. Put on one zero, their energies agreed within 0.13 meV per atom in nine of ten, but about one magnetic run in fifty ended in another state."}, "notes": ["The moments are spins alone, and a site's is that within a sphere whose radius is about 0.4 of its atom's shortest bond. That holds only a third to three quarters of a 4d or 5d ion's spin.", "A label such as O1 counts that element's sites, in the structure's order.", "The values with spin–orbit coupling rest on a further run, with no atom moved and the spins started along c. All the others leave it out.", "Without a U, r²SCAN can turn an insulating oxide or halide with moments into a metal.", "The magnetic orders were compared without spin–orbit coupling, which is strong on Ir, and can change which is lowest.", "r²SCAN can give a metal moments that are too large, or that the real one lacks, and can choose the wrong order."], "caution": "Some of these results are doubtful; see the notes after them.", "structure": {"cell": {"a": 5.891, "b": 9.843, "c": 5.689, "beta": 108.83}, "sites": [["Na", "4g", 0, 0.1608, 0], ["Tl", "4h", 0, 0.3373, 0.5], ["Ir", "2c", 0, 0, 0.5], ["O", "4i", 0.2174, 0, 0.2988], ["O", "8j", 0.2029, 0.1468, 0.702]], "relaxed_in": "r²SCAN", "starting_structure": "a calculated one from the Alexandria database"}, "values": {"magnetic_order": "ferromagnetic", "kind_of_order_is_decided_in_this_method": false, "net_moment_μB_per_formula_unit": 1.0, "magnetisation_T": 0.075, "site_moments_μB": {"Ir": 0.5, "O1": 0.04, "O2": 0.05}, "spin_polarisation_at_fermi_level_percent": -100, "whole_band_gap_of_the_insulating_spin_eV": 0.84, "with_spin_orbit": {"sizes_of_spin_moments_μB": {"Ir": 0.42}, "net_spin_moment_μB_per_formula_unit": 0.83}, "without_it_on_the_same_k_points": {"sizes_of_spin_moments_μB": {"Ir": 0.51}, "net_spin_moment_μB_per_formula_unit": 1.0}, "list_of_orders": [{"order": "parallel spins", "energy_meV_per_magnetic_atom": 0}, {"order": "spins opposed in all of the Ir–Ir pairs at 5.69 Å and none at 5.74 Å", "energy_meV_per_magnetic_atom": 0.4}, {"order": "spins opposed in half of the Ir–Ir pairs at 5.69 Å and 1/4 at 5.74 Å", "energy_meV_per_magnetic_atom": 41}, {"order": "spins opposed in all of the Ir–Ir pairs at 5.69 Å and half at 5.74 Å (0.3 μB on Ir)", "energy_meV_per_magnetic_atom": 52}]}, "ground_state": {"method": "r²SCAN", "program": "The DFT code, and the DFT code for spin–orbit coupling, in r²SCAN's locally collinear form", "energy_above_hull_meV_per_atom": 37}, "notes_on_the_results": {"notes": ["By their coarse meshes of k-points, the list's energies can be several meV off.", "The polarisation is averaged over about 0.1 eV, and is negative since it favours the minority spin.", "The magnetic order is undecided, since the lowest states are too close to rank with confidence. One of them has opposed spins and no net moment, and the values are for another.", "No state is clearly lower than this one, of those found from eight collinear starts. The list's distances and energies, per Ir, are from rougher runs with fewer k-points, on the structure relaxed from parallel spins. With the full k-points, and relaxed only where that promised a gain, the best other state lies 0.2 meV per Ir lower. That is so slight that parallel spins are shown by convention. The list leaves out further states, from +52 up.", "It is a half-metal, with its gap in the majority spin.", "With spin–orbit coupling, Ir's spin density can point many ways within each atom, and r²SCAN has no unique form for that. The run with it takes the locally collinear form, which follows the spin's direction at each point. The gap and Ir's spin can depend strongly on that choice, and on the code. The projected form, which is the DFT code's default and takes only the spin along one axis, tends to give narrower gaps, and the multicollinear form wider ones. None is known to be the most accurate.", "The integral of the spin density's size, whatever its direction, is 1.01 μB per formula unit with the coupling and 1.16 without it."]}}